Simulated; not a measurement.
{"formula": "Zr3Co8Zn", "space_group": "R3m", "property": "Bader charges", "method": {"name": "r²SCAN, with Bader's analysis of the density", "program": "our DFT code", "known_error": "In our tests on over 100 crystals, our DFT code's and VASP's mean charges of an element differed by 0.01 e in the median, and by about 0.3 e at most, in perchlorates, where our DFT code's match a calculation with all the electrons."}, "notes": ["Sites are numbered by element in the order of the structure's list, and are given only where an element's atoms differ by 0.05 e or more.", "A Bader charge is not an oxidation state: in a salt it's usually smaller, and in an alloy it also counts how the atoms share the space.", "Our own script averages the atoms' charges, and gives any maximum of the density on a bond between two like atoms of a non-metal or metalloid to those atoms.", "Electrons between the atoms, as in an electride, count as an atom's unless the density has a maximum there.", "The remaining notes are on the crystal's structure and ground state.", "r²SCAN puts the magnetic metals Cr, Fe and Co too low in energy beside many of their compounds, so one that has been made can seem unstable, most of all where that element is among its competing phases.", "r²SCAN can give a metal moments that are too large, or that the real one lacks, and can choose the wrong order."], "values": {"mean_charges_e": {"Zr": 1.48, "Co": -0.55, "Zn": 0.0}, "charges_of_unlike_sites_e": {"Zr1": 1.53, "Zr2": 1.44, "Zr3": 1.45, "Co1": -0.44, "Co2": -0.65, "Co3": -0.58, "Co4": -0.54}, "mean_basin_volumes_Å3": {"Zr": 13.4, "Co": 13.4, "Zn": 13.7}}, "structure": {"cell": {"a": 4.848, "c": 23.811}, "sites": [["Zr", "3a", 0, 0, 0], ["Zr", "3a", 0, 0, 0.1283], ["Zr", "3a", 0, 0, 0.5125], ["Co", "3a", 0, 0, 0.3176], ["Co", "3a", 0, 0, 0.8174], ["Co", "9b", 0.1664, 0.8336, 0.4002], ["Co", "9b", 0.1657, 0.8343, 0.9011], ["Zn", "3a", 0, 0, 0.6336]], "relaxed_in": "r²SCAN", "starting_structure": "a calculated one from the Open Quantum Materials Database"}, "ground_state": {"method": "r²SCAN", "program": "our DFT code", "energy_above_hull_meV_per_atom": 29, "magnetic_order": "ferromagnetic"}, "run_times": {"this_property": ["Our DFT code, r²SCAN single point with Bader charges (12 atoms, 784 k-points, spin-polarised): 74 s on 16 vCPUs (AMD EPYC)."]}}